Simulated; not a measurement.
{"formula": "CuNiTe", "space_group": "C2/m", "property": "one free layer's structure and bands, and the energy to peel it off the crystal", "method": {"name": "r²SCAN+rVV10", "program": "dft", "known_error": "In our tests its exfoliation energies lay within the wide scatter of measurements for three crystals and 35% under the one measurement for a fourth, and of gapless layers only graphene has been compared, whose work function it put 0.3 eV too low."}, "notes": ["The layer's values leave out spin–orbit coupling.", "The shortest contact between the crystal's layers is Te–Te.", "The layer was relaxed with about 14 Å of vacuum between its images, keeping its symmetry, and wasn't tested for distortions or unstable vibrations. Its cell is converged to about 0.3% by its stress, with any steps made between relaxations in fixed cells.", "The space group and the ground state are the bulk crystal's, as are the sizes of the errors in the later notes, though their warnings about the method hold for the layer too."], "structure": {"free_layer": {"layer_group_in_its_standard_setting": "c2/m11", "cell": {"a": 3.762, "b": 4.147, "gamma": 116.98}, "columns": ["element", "x", "y", "height_Å"], "atoms": [["Cu", 0.8467, 0.6933, -0.397], ["Cu", 0.1533, 0.3067, 0.397], ["Ni", 0.5353, 0.0705, -1.274], ["Ni", 0.4647, 0.9295, 1.274], ["Te", 0.2214, 0.4428, -2.235], ["Te", 0.7786, 0.5572, 2.235]], "relaxed_in": "r²SCAN+rVV10"}, "bulk_crystal": {"cell": {"a": 7.265, "b": 3.826, "c": 7.588, "beta": 95.03}, "sites": [["Cu", "4i", 0.1613, 0, 0.0527], ["Ni", "4i", 0.4889, 0, 0.1685], ["Te", "4i", 0.1802, 0, 0.7039]], "relaxed_in": "r²SCAN+rVV10", "starting_structure": "a calculated one from the Alexandria database"}}, "values": {"exfoliation_energy_meV_per_Å2": 29.1, "exfoliation_energy_meV_per_atom": 67, "layer_band_gap_eV": 0.0, "layer_states_at_fermi_level_per_eV_per_atom": 0.55, "layer_work_function_eV": 4.35, "layer_magnetic_order": "none", "layer_thickness_between_outermost_nuclei_Å": 4.47, "layer_strain_when_freed_percent": {"least": -1.7, "greatest": 1.7}, "layer_spacing_in_the_crystal_Å": 7.56, "shortest_contact_between_layers_Å": 3.85}, "ground_state": {"method": "r²SCAN+rVV10", "program": "dft", "energy_above_hull_meV_per_atom": 76, "magnetic_order": "none"}, "run_times": {"this_property": ["r²SCAN+rVV10 single point, 8 runs (6 atoms): from 18 s (225 k-points, spin-polarised, cell with vacuum) to 47 s (2,025 k-points) on 16 vCPUs, summing to 3.5 min.", "r²SCAN+rVV10 single point, 2 runs (6 atoms, 225 k-points, cell with vacuum): 33 s each on 4 vCPUs (Intel Xeon).", "r²SCAN+rVV10 relaxation in a fixed cell, 7 runs (6 atoms, 225 k-points, cell with vacuum): from 9 s (4 steps) to 25 s (5 steps) on 16 vCPUs (Intel Xeon), summing to 2.0 min.", "r²SCAN+rVV10 single point with band energies (6 atoms, 225 k-points, bands at 250 k-points, cell with vacuum): 18 s on 16 vCPUs (Intel Xeon).", "Together these used 97 vCPU-minutes."]}}